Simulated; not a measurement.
{"formula": "RbCeAuS3", "space_group": "Cmcm", "property": "Mössbauer parameters", "of": {"nucleus": "197Au"}, "method": {"name": "r²SCAN+rVV10", "program": "dft", "known_error": "Those of linear gold(I) were 11 to 38% too small, and those of square-planar gold(III) up to 1.9 mm/s off, most of all where the measured one is near zero."}, "notes": ["Spin–orbit coupling is left out, which can move the gradients at and beside Ce and Au. In our tests it moved some heavy elements' by next to nothing, and Bi's in Bi₂Se₃ by over half.", "The remaining notes are on the crystal's structure and ground state.", "r²SCAN leaves the 4f electron of trivalent Ce at the Fermi level, which can make an insulator a metal. A partly filled 4f shell has several states in r²SCAN, and a calculation can end in one that is up to 0.1 eV per atom above the lowest.", "With spin–orbit coupling a gap in r²SCAN+rVV10 is usually too narrow, so it needn't be nearer the real one than the gap without."], "caution": "The crystal's structure or ground state is in some doubt; see the notes after the results.", "values": {"sites": {"Au": {"isomer_shift_mm_per_s": null, "quadrupole_splitting_mm_per_s": -1.79, "Vzz_1e21_V_per_m2": -16.8, "asymmetry": 0.18, "Vzz_axis": "along c"}}}, "structure": {"cell": {"a": 4.107, "b": 14.385, "c": 10.437}, "sites": [["Rb", "4c", 0, 0.2591, 0.25], ["Ce", "4a", 0, 0, 0], ["Au", "4c", 0, 0.5515, 0.25], ["S", "4c", 0, 0.9398, 0.25], ["S", "8f", 0, 0.3749, 0.542]], "relaxed_in": "r²SCAN+rVV10", "starting_structure": "a calculated one from the Alexandria database"}, "ground_state": {"method": "r²SCAN+rVV10", "program": "dft", "energy_above_hull_meV_per_atom": 5, "magnetic_order": "none"}, "notes_on_the_results": {"notes": ["The parameters are for atoms at rest. Velocities are for the γ ray of 77.3 keV. The splitting has the sign of eQVzz, for the ground level's tabulated quadrupole moment Q of +547 mb (Stone, IAEA, INDC(NDS)-0833, 2021).", "At Au the isomer shift comes out as −0.59 mm/s.", "By Löwdin's projections in the DFT code, Au's d orbitals hold 9.65 electrons, and dxy + dx²−y² − (dxz + dyz)/2 − dz² is +0.10, with z along the axis of Vzz. These counts move charge from anions to cations, so they compare only between sites with like neighbours, and to about 0.03 electron. A positive imbalance makes Vzz more positive, but uneven p orbitals, which aren't counted, often outweigh it.", "The isomer shift is against a source in Pt, from the density at the nucleus by a straight line that is fitted to the measured shifts of 12 sites. It misses those by nearly a fifth of their range, so the shift isn't given as a value.", "The remaining notes are on the crystal's structure and ground state.", "At its size, the gap in r²SCAN+rVV10 is typically 20 to 40% too narrow, by our tests, and can be under half the real one.", "Its Ce comes out tetravalent, with no moment, which is doubtful in a compound without N, O, F or Cl: in our tests Ce was trivalent in all 30 such compounds that had a gap and a measured structure, though most of their formulas ask for that. So the real crystal, if it exists, may have moments on Ce, and then a narrower gap or none, whatever the method's usual error."]}, "run_times": {"this_property": ["r²SCAN+rVV10 single point with electric field gradients (12 atoms, 144 k-points): 22 s on 4 vCPUs (Intel Xeon).", "r²SCAN+rVV10 single point (12 atoms, 144 k-points): 1.8 min on 4 vCPUs (Intel Xeon).", "Together these used 8.7 vCPU-minutes."]}}